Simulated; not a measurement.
{"formula": "Rb2KFeF6", "space_group": "Fm-3m", "property": "surface energy and band edges", "of": {"face": "(1 0 0)", "terminations": ["KFeF4, with F at 1.94 Å beneath it as cut", "F, with 2 Rb at 0.28 Å beneath it as cut"]}, "method": {"name": "r²SCAN+U (U = 2.5 eV on Fe) on a slab, with HSE06 for the band edges that are marked so", "program": "dft", "known_error": "Magnets with a gap are untested, and on ten faces of other crystals ionisation energies were on average 0.8 eV too low in r²SCAN and 0.4 eV off in HSE06, and up to 1.7 and 1.1 too low. No slab in those tests had a U."}, "notes": ["The slab was started in the crystal's magnetic order, and no other was tried at the face.", "The band edges are the crystal's own, and leave out the face's states in the gap, which either side may hold.", "The moments are sizes, for each element's outermost atoms, however deep those lie. Each is within a sphere whose radius is about 0.4 of its atom's shortest bond, so a change in that bond at the face changes the value by that alone.", "The cut breaks 20.3 Rb–F (3.15 Å), 2.5 Fe–F (1.94 Å) and 2.5 K–F (2.50 Å) bonds per nm², for the two new faces together.", "The slab's two sides differ, so its energy and stress are their means, and any pair of numbers is in the order of the terminations.", "With a U, the d or f electrons at a face may have several states, and no other was sought.", "The slab is bare and stoichiometric. A learned potential (PET-OMat) chose its cut and starting positions, from which r²SCAN+U relaxed it, with its middle held. A reconstruction may have been missed.", "The remaining notes are on the crystal's structure and ground state.", "In our tests on five chlorides and bromides, the gap in r²SCAN with a U was up to 1.5 eV too narrow. We have tested no fluoride, whose gap may be several eV too narrow.", "r²SCAN+U can choose the wrong magnetic order, or give one to a crystal that really has none."], "caution": "Some of these results are doubtful; see the notes after them.", "structure": {"cell": {"a": 8.872}, "sites": [["Rb", "8c", 0.25, 0.25, 0.25], ["K", "4a", 0, 0, 0], ["Fe", "4b", 0.5, 0.5, 0.5], ["F", "24e", 0.2814, 0, 0]], "relaxed_in": "r²SCAN+U (U = 2.5 eV on Fe)", "starting_structure": "a measured one from the Crystallography Open Database", "slab": {"atoms": 50, "thickness_A": 22.2, "surface_cell": {"a": 6.27, "b": 6.27, "gamma": 90.0}}}, "values": {"mean_surface_energy_J_per_m2": 0.42, "ionisation_energy_eV": [6.66, 6.67], "electron_affinity_eV": [2.71, 2.71], "ionisation_energy_hse06_eV": [7.59, 7.63], "electron_affinity_hse06_eV": [2.29, 2.33], "filled_surface_states_above_valence_top_eV": 0.58, "empty_surface_states_below_conduction_bottom_eV": 0.33, "mean_tensile_surface_stress_averaged_over_directions_N_per_m": 0.5, "outer_atoms_move_out_from_slab_middle_A": [{"K": 0.26, "Fe": -0.25, "F": -0.07}, {"F": 0.0}], "moment_within_spheres_of_topmost_atoms_μB": [{"Fe": 3.96}, {"Fe": 4.09}], "their_moment_within_spheres_in_the_crystal_μB": [{"Fe": 4.09}, {"Fe": 4.09}]}, "ground_state": {"method": "r²SCAN+U", "program": "dft", "energy_above_hull_meV_per_atom": 0, "magnetic_order": "ferromagnetic", "kind_of_order_is_decided_in_this_method": false}, "notes_on_the_results": {"notes": ["Relaxed in a learned potential, the crystal itself gains a little by distorting, which may have lowered this surface energy by up to 0.03 J/m².", "Another cut of this face gives 0.38 J/m².", "The remaining notes are on the crystal's structure and ground state.", "The magnetic order is undecided, since the lowest states are too close to rank with confidence.", "The gap depends on the order: in r²SCAN+U and on the same k-points, another state, with opposed spins and no net moment, has a gap that is 0.12 eV wider."]}, "run_times": {"this_property": ["The learned potential PET-OMat, first guess at the structure, which DFT may not use (10 atoms): 9 s on 4 vCPUs (Intel Xeon).", "The learned potential PET-OMat, screening and relaxations of candidate slabs, 3 runs (at most 96 atoms): from 81 s (1 face) to 4.7 min (7 faces) on 16 vCPUs (AMD EPYC), summing to 8.1 min.", "r²SCAN+U relaxation in a fixed cell, 6 runs (spin-polarised, cell with vacuum): from 48 s (40 atoms, 6 k-points, 5 steps) to 2.6 min (100 atoms, 4 k-points, 5 steps) on 16 vCPUs, summing to 7.4 min.", "r²SCAN+U single point, 9 runs (spin-polarised, cell with vacuum): from 22 s (40 atoms, 12 k-points) to 74 s (60 atoms, 8 k-points) on 16 vCPUs, summing to 6.4 min.", "r²SCAN+U single point, 2 runs (4 k-points, spin-polarised, cell with vacuum): 42 s (30 atoms) and 77 s (40 atoms) on 4 vCPUs (Intel Xeon).", "r²SCAN+U single point, 5 runs (spin-polarised): from 10 s (10 atoms, 96 k-points) to 45 s (20 atoms, 40 k-points) on 4 vCPUs, summing to 1.8 min.", "r²SCAN+U single point (60 atoms, 9 k-points, spin-polarised, cell with vacuum): 4 s on one H100 GPU.", "r²SCAN+U single point with band energies, 4 runs (spin-polarised, cell with vacuum): from 51 s (50 atoms, 16 k-points, bands at 10 k-points) to 2.4 min (100 atoms, 9 k-points, bands at 16 k-points) on 16 vCPUs, summing to 7.3 min.", "r²SCAN+U single point with band energies, 2 runs (10 atoms, bands at 1 k-point, spin-polarised): 8 s (3×3×3 k-mesh) and 11 s (4×4×4 k-mesh) on 4 vCPUs (Intel Xeon).", "HSE06 single point with band energies (10 atoms, 3×3×3 k-mesh, bands at 2 k-points, spin-polarised): 14 s on 16 vCPUs (Intel Xeon).", "HSE06 single point, 4 runs (4 k-points, spin-polarised, cell with vacuum): from 57 s (30 atoms) to 3.3 min (40 atoms) on 16 vCPUs, summing to 8.0 min.", "r²SCAN+U relaxation in a fixed cell (30 atoms, 9 k-points, spin-polarised, cell with vacuum, 4 steps): 62 s on 4 vCPUs (Intel Xeon Platinum 8488C).", "r²SCAN+U relaxation in a fixed cell (60 atoms, 4 k-points, spin-polarised, cell with vacuum, 5 steps): 51 s on 16 vCPUs (AMD EPYC).", "Together these used 11 vCPU-hours and 4 s of an H100.", "These runs were for 4 cuts of its faces together."]}}